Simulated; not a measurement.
{"subject": "Segregation of H as an interstitial to the Σ3 (111)[1-10] symmetric tilt boundary of NiSi2 (fluorite)", "series": ["Guests as interstitials at the Σ3 (111)[1-10] symmetric tilt boundary of NiSi2 (fluorite), in which the guest changes", "H as an interstitial at the grain boundaries of NiSi2 (fluorite), in which the boundary changes"], "method": "Plane-wave PAW r²SCAN, at a cutoff of 510 eV, with no spin–orbit coupling, zero-point energy or entropy. The periodic cell has 210 sites and one guest for every 0.88 nm² of the boundary, 10.1 Å from its images. Its size is fixed, and its second boundary, whose atoms are held, is 16.4 Å away. The learned potential PET-MAD proposed forms at the boundary from 46 starts. r²SCAN relaxed 5 of those forms, mostly the likeliest to be lowest. The perfect crystal, in a cell of 96 sites, was searched likewise. Throughout, the perfect crystal included, the guest is an added atom. It may prefer another sort of site, which isn't compared here. A guest beside a vacancy wasn't tried, and a large one may lie lower there. Relaxations ran to 0.015 eV/Å, looser than the program's default, on 4 k-points with a Gaussian smearing of 0.25 eV. Each energy is a single point on 21 k-points, at a smearing of 0.15 eV, with a search for lower electronic states, extrapolated to no smearing. In those the program solves a few k-points and interpolates to the rest, which isn't its default, and the search's trials take a coarser mesh. The other cells' meshes are about as dense. The other methods are such single points on r²SCAN's lowest structures, scaled to their own volume of NiSi2: PBEsol (480 eV, lengths × 1.0007) and RPBE (480 eV, lengths × 1.0174). Neighbours are an element's atoms up to 1.25 times as far as its nearest. A segregation energy is a form's energy less that of the guest's lowest form in the perfect crystal, so a negative one means that the boundary binds it. Whether the guest would dissolve or precipitate isn't tested.", "known_errors": "In our tests on 6 cases in conducting compounds, twice the area moved the lowest segregation energy by 0.03 eV on average (3% of the mean size, and at most 0.05 eV), and the change in the work of separation by 0.02 eV on average (2% of the mean size, and at most 0.03 eV). Harder searches on other potentials found a form over 0.05 eV lower, in the bulk or at the boundary, in 1 of 20 random cases, and on the faces in 1 of 20. The wider cells were of NiAl, RuAl and TiN, the searches were in those, ZrN and TaN, and neither had a silicide or an antisite. An added guest in a conducting compound has many forms. ", "lab_check": "Too few measurements could be compared to pass or fail our segregation energies in conducting compounds. Against the only one, a loosely measured free energy in NiAl, r²SCAN bound the guest too strongly, by 438% of the measured size.", "clean_boundary": {"method": "r²SCAN", "crystal": "fluorite", "sigma": 3, "disorientation_deg": 60.0, "energy_J_m2": 0.639, "excess_volume_A": 0.82, "work_of_separation_J_m2": 1.59, "roomiest_hole_radius_A": 2.51, "roomiest_hole_radius_in_the_bulk_A": 2.33, "repeat_in_coincidence_cells": 1, "found_by": "A search of 7,980 trials on interatomic potentials, ranked by the learned PET-MAD, varied the grains' slide, the boundary's number of atoms and its repeat, at the crystal's composition. r²SCAN relaxed the lowest candidates, and this is the lowest of those that ended soundly, or the simplest that ties with it."}, "in_the_perfect_crystal": [{"form": "interstitial", "r²SCAN": {"nearest_site_of_the_clean_cell_A": 2.07, "guest_to_neighbours_A": {"Si": [1.76]}, "guest_Voronoi_volume_A3": 9.3, "largest_move_of_the_host_A": 0.31, "guest_Bader_charge_e": -0.56}}, {"form": "interstitial", "r²SCAN": {"nearest_site_of_the_clean_cell_A": 1.39, "guest_to_neighbours_A": {"Ni": [1.57], "Si": [1.64, 1.64]}, "guest_Voronoi_volume_A3": 9.8, "largest_move_of_the_host_A": 0.25, "guest_Bader_charge_e": -0.72, "above_the_lowest_eV": 0.21}}], "at_the_boundary": [{"form": "interstitial, 0.6 Å from the plane", "such_places_per_nm2": 47.76, "r²SCAN": {"nearest_site_of_the_clean_cell_A": 1.59, "guest_to_neighbours_A": {"Ni": [1.53], "Si": [1.81]}, "guest_Voronoi_volume_A3": 13.7, "largest_move_of_the_host_A": 0.07, "guest_Bader_charge_e": -0.32, "segregation_energy_eV": -1.59}}, {"form": "interstitial, 3.3 Å from the plane", "such_places_per_nm2": 47.76, "r²SCAN": {"nearest_site_of_the_clean_cell_A": 1.25, "guest_to_neighbours_A": {"Ni": [1.6], "Si": [1.68, 1.77]}, "guest_Voronoi_volume_A3": 10.6, "largest_move_of_the_host_A": 0.7, "guest_Bader_charge_e": -0.54, "segregation_energy_eV": -0.49}}, {"form": "interstitial, 3.8 Å from the plane", "such_places_per_nm2": 47.76, "r²SCAN": {"nearest_site_of_the_clean_cell_A": 1.33, "guest_to_neighbours_A": {"Ni": [1.59], "Si": [1.68, 1.87]}, "guest_Voronoi_volume_A3": 10.5, "largest_move_of_the_host_A": 0.58, "guest_Bader_charge_e": -0.52, "segregation_energy_eV": -0.43}}, {"form": "interstitial, 3.8 Å from the plane", "such_places_per_nm2": 15.92, "r²SCAN": {"nearest_site_of_the_clean_cell_A": 2.0, "guest_to_neighbours_A": {"Si": [1.63]}, "guest_Voronoi_volume_A3": 9.2, "largest_move_of_the_host_A": 0.37, "guest_Bader_charge_e": -0.63, "segregation_energy_eV": 0.32}}], "lowest_form": {"segregation_energy_eV": {"r²SCAN": -1.59, "PBEsol": -1.36, "RPBE": -1.37}, "agreement": "The methods agree on the sign. In r²SCAN, PBEsol and RPBE the boundary binds the guest. They span 0.23 eV, or 14% of the largest."}, "cohesion": {"method": "The cell is parted at the weakest cut that was found for the clean boundary (others may be as weak) by 13 Å of vacuum, with a dipole correction, and relaxed. The change in the work of separation is the guest's energy on the faces less that in its lowest form at the boundary (Rice and Wang's measure), so a positive one strengthens it and a negative one embrittles it. This is ideal brittle parting, with no plasticity, and it matters only as far as the guest gathers there. r²SCAN relaxed 2 of the potential's forms on the faces.", "lab_check": "Too few measurements could be compared to pass or fail our changes to cohesion in conducting compounds. r²SCAN had the right sign for 0 of 2 guests that mechanical tests find to strengthen NiAl's boundaries, or for 2 of 2 with the guest left where the cut finds it. No other compound was checked.", "with_the_guest_in_its_lowest_form_on_or_just_under_either_face": {"form": "added, 1.6 Å beyond the outermost plane of a face that ends in Si", "r²SCAN": {"guest_to_neighbours_A": {"Si": [1.49]}, "largest_move_of_the_host_A": 0.07, "guest_Bader_charge_e": -0.65, "change_in_work_function_eV": 0.0, "segregation_energy_eV": -2.12}, "change_in_work_of_separation_eV_per_guest": {"r²SCAN": -0.53, "PBEsol": -0.29, "RPBE": -0.47}, "at_this_coverage": {"r²SCAN": {"J_m2": -0.1, "percent_of_the_clean_work": -6.1}}, "agreement": "The methods agree on the sign. In r²SCAN, PBEsol and RPBE it lowers the work of separation of the boundary. They span 0.24 eV, or 45% of the largest."}, "with_the_guest_left_where_that_cut_finds_it": "the same form"}, "structure": {"about": "The lowest form at the boundary, relaxed in r²SCAN, in Å, from the guest outwards. The boundary is normal to z.", "cell": [[9.521, -3.298, 0.0], [7.617, 6.597, 0.0], [0.0, 0.0, 32.734]], "atoms": "H 0.00 0.00 0.00; Ni 0.45 0.26 -1.44; Si -1.49 -0.86 -0.58; Si -1.49 -0.86 1.83; Si 2.41 -0.84 -0.62; Si 0.47 2.51 -0.62; Ni 0.44 0.26 2.66; Si 0.47 -1.94 -2.13; Si -1.45 1.38 -2.13; Si 2.35 -0.84 1.79; Si 0.45 2.46 1.79; Si 2.37 1.37 -2.07; Ni -1.43 -3.01 -1.50; Ni -3.32 0.26 -1.50; Si 0.45 0.27 -3.71; Si 0.45 -1.94 3.25; Si -1.46 1.36 3.25; Ni 2.37 -3.02 -1.51; Ni -1.44 3.57 -1.51; Si 0.47 -4.13 -0.62; Si -3.34 2.47 -0.62; Si 2.35 1.36 3.24; Ni -1.46 -3.05 2.68; Ni -3.37 0.26 2.68; Si -3.36 -1.94 -2.11; Si 0.45 -4.14 1.79; Si -3.36 2.46 1.79; Ni 2.37 3.57 -1.51; Ni 4.28 0.27 -1.50; Ni -1.45 3.56 2.66; Ni 2.35 -3.04 2.66; Si 0.45 0.27 4.89; Ni 0.46 -1.92 -4.54; Ni -1.44 1.37 -4.54; Si 4.28 2.48 -0.62; Si -1.44 -3.02 -3.73; Si -3.34 0.27 -3.73; Ni 4.26 0.26 2.66; Ni 2.35 3.56 2.67; Si -3.37 -1.94 3.26; Si 4.29 -1.93 -2.08; Si 4.26 2.46 1.79; Ni 2.35 1.36 -4.51; Si -5.24 -0.83 -0.62; Si 2.37 -3.02 -3.74; Si -1.44 3.57 -3.74; Si -1.45 -0.83 -5.27; Si -5.26 -0.84 1.79; Si 4.27 0.27 -3.73; Si 2.36 3.57 -3.74; Si 4.25 -1.94 3.25; Si 2.37 -0.83 -5.26; Si 0.46 2.47 -5.26; Si -1.45 -3.03 4.90; Si -3.36 0.27 4.91; Ni -3.35 -1.93 -4.54; Ni 0.45 -1.93 5.70; Ni -1.45 1.37 5.70; Si 2.35 -3.03 4.90; Si -1.45 3.57 4.89; Ni 2.35 1.37 5.69; Si 4.26 0.27 4.89; Si 2.35 3.56 4.90; Ni 4.27 -1.93 -4.53; Si -1.45 -0.83 6.42; Si 6.18 1.38 -2.07; Si 0.46 -4.12 -5.26; Si -3.35 2.47 -5.26; Si 2.35 -0.83 6.42; Si 0.45 2.47 6.42; Ni -3.36 -1.93 5.70; Si 6.16 1.35 3.25; Si 0.46 -1.92 -6.84; Si -1.44 1.37 -6.84; Si 4.26 2.46 -5.25; Si 2.36 1.37 -6.83; Ni 4.26 -1.93 5.70; Si -5.25 -0.83 -5.26; Si 0.45 -4.13 6.42; Si -3.36 2.47 6.42; Si -7.15 -1.92 -2.09; Ni 6.17 1.38 -4.53; Ni -1.45 -0.82 -7.61; Si -3.35 -1.92 -6.85; Ni 2.36 -0.82 -7.61; Ni 0.46 2.48 -7.61; Si 4.26 2.46 6.42; Si -7.17 -1.94 3.24; Si 0.45 -1.93 8.00; Si -1.45 1.37 8.00; Si 4.27 -1.92 -6.84; Si -5.26 -0.83 6.42; Si 0.46 0.28 -8.37; Si 2.35 1.37 8.00; Ni 6.16 1.36 5.70; Ni 0.46 -4.12 -7.60; Ni -3.35 2.48 -7.60; Ni -7.16 -1.92 -4.54; Si -3.36 -1.93 8.00; Ni -1.46 -0.83 8.77; Si -1.45 -3.02 -8.37; Si -3.35 0.28 -8.37; Ni 4.26 2.47 -7.60; Ni 2.35 -0.83 8.77; Ni 0.45 2.47 8.77; Si 2.36 -3.02 -8.37; Si -1.45 3.58 -8.37; Si 4.26 -1.93 8.00; Ni -5.26 -0.82 -7.61; Si 6.17 1.38 -6.84; Ni -7.17 -1.93 5.69; Si 4.27 0.27 -8.37; Si 2.36 3.58 -8.37; Si 0.45 0.27 9.53; Ni 0.45 -4.13 8.77; Ni -3.36 2.47 8.77; Ni 4.26 2.47 8.77; Si -7.16 -1.92 -6.84; Si -1.45 -0.82 -9.96; Si -1.46 -3.03 9.53; Si -3.36 0.27 9.54; Si 6.16 1.37 8.00; Ni -5.26 -0.83 8.77; Si 2.36 -0.82 -9.96; Si 0.45 2.48 -9.96; Si 2.35 -3.03 9.54; Si -1.46 3.57 9.53; Si 4.26 0.27 9.54; Si 2.35 3.57 9.53; Ni 0.45 0.28 -10.68; Si 0.45 -4.12 -9.96; Si -3.35 2.48 -9.95; Si -7.17 -1.93 8.00; Si 4.26 2.48 -9.95; Ni -1.45 -3.02 -10.68; Ni -3.36 0.28 -10.68; Si -1.46 -0.82 11.12; Si -5.26 -0.82 -9.96; Ni 2.36 -3.02 -10.68; Ni -1.45 3.58 -10.68; Si 2.35 -0.82 11.12; Si 0.45 2.48 11.12; Ni 4.26 0.28 -10.68; Ni 2.36 3.58 -10.68; Si 0.45 -1.92 -11.48; Si -1.45 1.38 -11.48; Si 2.36 1.38 -11.48; Ni 0.45 0.28 11.84; Si 0.45 -4.12 11.12; Si -3.36 2.47 11.12; Si -3.36 -1.92 -11.48; Si 4.25 2.47 11.12; Ni -1.46 -3.02 11.84; Ni -3.36 0.28 11.84; Si -5.27 -0.82 11.12; Si 4.26 -1.92 -11.48; Ni 2.35 -3.02 11.84; Ni -1.46 3.57 11.84; Ni 4.26 0.28 11.84; Ni 2.35 3.57 11.84; Si 0.45 -1.92 12.64; Si -1.46 1.38 12.64; Si 2.35 1.38 12.64; Si 6.17 1.38 -11.48; Si 0.45 0.29 -13.13; Si -3.36 -1.92 12.64; Si 4.25 -1.92 12.64; Si -1.45 -3.01 -13.13; Si -3.36 0.29 -13.13; Si -7.16 -1.92 -11.48; Si 2.35 -3.01 -13.13; Si -1.45 3.59 -13.13; Si 4.26 0.29 -13.13; Si 2.35 3.59 -13.13; Ni 0.45 -1.91 -13.71; Ni -1.45 1.39 -13.71; Ni 2.35 1.39 -13.71; Si 6.16 1.38 12.64; Ni -3.36 -1.91 -13.71; Si 0.45 0.29 14.29; Ni 4.26 -1.91 -13.71; Si -7.17 -1.92 12.64; Si -1.46 -3.01 14.29; Si -1.46 -0.81 -14.59; Si -3.36 0.29 14.29; Si 2.35 -3.01 14.29; Si 2.35 -0.81 -14.59; Si 0.45 2.49 -14.59; Si -1.46 3.59 14.29; Si 4.26 0.29 14.29; Si 2.35 3.59 14.29; Ni 0.45 -1.91 14.87; Ni -1.46 1.39 14.87; Ni 6.16 1.39 -13.71; Ni 2.35 1.39 14.87; Si 0.45 -4.11 -14.59; Si -3.36 2.49 -14.59; Ni -3.36 -1.91 14.87; Si 4.26 2.48 -14.59; Si -5.26 -0.81 -14.59; Ni 4.26 -1.91 14.87; Ni -7.17 -1.91 -13.71; Si -1.46 -0.81 15.75; Si 2.35 -0.81 15.75; Si 0.45 2.49 15.75; Ni 6.16 1.39 14.87; Si 0.45 -4.11 15.75; Si -3.36 2.49 15.75; Si 4.26 2.48 15.75; Ni -7.17 -1.91 14.87; Si -5.26 -0.81 15.75"}, "run_times": ["relaxations with the learned potential PET-MAD, which propose the guest's sites, 3 runs (96 to 210 atoms): 233 to 668 s each on 16 vCPUs (AMD EPYC, Intel Xeon).", "r²SCAN relaxation, 6 runs (96 to 97 atoms): 94 to 246 s each on 8 vCPUs (AMD EPYC, Intel Xeon).", "r²SCAN single point, with a search for lower electronic states, in the DFT code, 3 runs (96 to 97 atoms): 389 to 502 s each on 8 vCPUs (AMD EPYC).", "PBEsol stresses of the perfect crystal, for its lattice, in the DFT code (3 atoms): 6 s on 16 vCPUs (AMD EPYC).", "PBEsol single point, with a search for lower electronic states, in the DFT code, 2 runs (96 to 97 atoms): 231 to 288 s each on 8 vCPUs (AMD EPYC).", "RPBE stresses of the perfect crystal, for its lattice, in the DFT code (3 atoms): 6 s on 16 vCPUs (AMD EPYC).", "RPBE single point, with a search for lower electronic states, in the DFT code, 2 runs (96 to 97 atoms): 248 to 277 s each on 8 vCPUs (AMD EPYC).", "r²SCAN relaxation, 13 runs (210 to 211 atoms): 198 to 519 s each on 16 vCPUs (AMD EPYC, Intel Xeon).", "r²SCAN single point, with a search for lower electronic states, in the DFT code, in which at least one calculation stopped for want of memory (210 atoms): 1,149 s on 16 vCPUs (AMD EPYC).", "r²SCAN single point, with a search for lower electronic states, in the DFT code (210 atoms): 682 s on 32 vCPUs (AMD EPYC).", "r²SCAN single point, with a search for lower electronic states, in the DFT code, 4 runs (211 atoms): 1,268 to 1,295 s each on 16 vCPUs (AMD EPYC, Intel Xeon).", "PBEsol single point, with a search for lower electronic states, in the DFT code (211 atoms): 810 s on 16 vCPUs (AMD EPYC).", "PBEsol single point, with a search for lower electronic states, in the DFT code, in which at least one calculation stopped for want of memory (210 atoms): 641 s on 16 vCPUs (AMD EPYC).", "PBEsol single point, with a search for lower electronic states, in the DFT code, 3 runs (210 to 211 atoms): 27 to 45 s each on one H200.", "RPBE single point, with a search for lower electronic states, in the DFT code, 2 runs (210 to 211 atoms): 564 to 828 s each on 16 vCPUs (AMD EPYC, Intel Xeon).", "r²SCAN single point, with a search for lower electronic states, in the DFT code, 2 runs (210 to 211 atoms): 100 to 114 s each on one H200.", "RPBE single point, with a search for lower electronic states, in the DFT code, 2 runs (210 to 211 atoms): 42 to 44 s each on one H200."]}